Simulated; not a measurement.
{"formula": "AgCd2InSe4", "space_group": "I-42m", "property": "point defect", "of": {"defect": "In on Cd's site"}, "method": {"name": "r²SCAN+rVV10 supercell at one k-point, searched from several starting structures in PBEsol, corrected for its size, and set against HSE06's band edges", "program": "VASP 6.6.1, with our DFT code for the band edges and the permittivity, and pydefect 0.10.1 for the correction", "known_error": "This sort of defect wasn't checked systematically, but donors' levels deeper than 0.1 eV were 0.4 eV from measured ones on average, and anion vacancies' 0.6 eV; formation energies were 0.5 eV off for Schottky and Frenkel pairs, nearly all in halides, and a like calculation of neutral oxygen vacancies was 0.8 eV off."}, "notes": ["Charges from +1 to −1 were calculated, in a supercell of 48 atoms whose images lie 11.4 Å apart. There, at one mean-value k-point, away from Γ, VASP relaxed ten defect structures with PBEsol, and then, with r²SCAN+rVV10, the best at each charge that the defect held. A relaxation stops, often at its first step in the second functional, once it is predicted to gain under 4 meV more in the first or 8 meV in the second, and that gain is counted. One that runs out of steps may have up to 50 meV left. The size correction (after Kumagai and Oba) uses a static permittivity of 10.4 to 10.6 by axis.", "Only the nearest neighbours are listed, so longer bonds may be left out.", "The remaining notes are on the crystal's structure and ground state.", "r²SCAN+rVV10 puts Cu's and Ag's filled d levels too high, so such a compound's gap is typically 0.6 to 1.1 eV too narrow, and can close."], "caution": "Some of these results are doubtful; see the notes after them.", "values": {"host_band_gap_eV": 1.19, "stable_charges": [1, 0], "transition_levels": [{"charges": "+1/0", "above_valence_band_eV": 1.18, "below_conduction_band_eV": 0.01, "kind": "shallow donor"}], "formation_energy_with_fermi_level_at_valence_band_top_eV": {"+1": -0.71, "0": 0.47}, "formation_energy_with_fermi_level_in_mid_gap_eV": -0.11, "growth_for_these_energies": {"favours_the_defect": "most", "chemical_potentials_from_elements_at_0_K_eV": {"In": -1.1, "Cd": -1.01}, "in_equilibrium_with": ["elemental Ag", "solid CdIn₂Se₄ from the Materials Project"]}, "opposite_growth": {"chemical_potentials_from_elements_at_0_K_eV": {"In": -1.73, "Cd": -1.4}, "in_equilibrium_with": ["solid CdSe from the Materials Project", "solid AgSe₂ (structure by analogy)", "solid Ag₂Se from the Materials Project"], "adds_to_formation_energy_eV": 0.23}}, "structure": {"cell": {"a": 6.115, "c": 11.978}, "sites": [["Ag", "2a", 0, 0, 0], ["Cd", "4d", 0, 0.5, 0.25], ["In", "2b", 0, 0, 0.5], ["Se", "8i", 0.2468, 0.2468, 0.3769]], "relaxed_in": "r²SCAN+rVV10", "starting_structure": "a calculated one from the Alexandria database"}, "ground_state": {"method": "r²SCAN+rVV10", "program": "our DFT code", "energy_above_hull_meV_per_atom": 1, "magnetic_order": "none"}, "notes_on_the_results": {"notes": ["Aligned by the mean electrostatic potential, HSE06's valence-band top lies 0.32 eV below r²SCAN+rVV10's, and its conduction-band bottom 0.24 eV above r²SCAN+rVV10's, whose gap is 0.63 eV with the supercell's settings. Unless it is said below, a deep level stays put while those edges move, so its depth changes by that edge's shift.", "The level (+1/0) is shallow: no deeper state of its electron was found by a search that began in PBEsol, and a hydrogen-like model with a calculated band mass of 0.1 free-electron masses binds it by roughly 0.013 eV.", "At a charge of +1, it has 4 Se at 2.60 Å, where Cd had 4 Se at 2.64 Å.", "These energies put the crystal 1 meV per atom above its competing phases of other formulas, which is within the functional's error, so it is taken as level with them, which narrows the chemical potentials' range or fixes them.", "At a charge of −1 the extra electrons spread widely from each of the search's usual starting structures that settled in PBEsol, whose conduction band lies too low. So four distorted starting structures were relaxed again at a k-point where that band lies 0.62 eV higher. The lowest structure that kept those electrons localised was relaxed in r²SCAN+rVV10 at the usual k-point, and kept them there too.", "With the Fermi level at the valence-band top, the formation energy is 3.05 eV at a charge of −1. By these runs that charge is never stable, and in a larger cell the defect may not keep it.", "With the Fermi level less than 0.71 eV above the valence-band top its energy is below zero, so it would form until it had pushed the Fermi level back."]}, "run_times": {"this_property": ["Our DFT code, r²SCAN single point, 2 runs (8 atoms): 6 s (75 k-points) and 12 s (200 k-points) on 4 vCPUs (Intel Xeon 6975P-C).", "Our DFT code, r²SCAN single point with band energies, 3 runs (8 atoms): from 8 s (75 k-points, bands at 4 k-points) to 14 s (5×5×5 k-mesh, bands at 70 k-points) on 4 vCPUs, summing to 31 s.", "Our DFT code, HSE06 single point (8 atoms, 75 k-points): 36 s on 16 vCPUs (AMD EPYC).", "Our DFT code, r²SCAN DFPT Γ-point phonons, permittivity and Born charges with their ground state (8 atoms, 200 k-points, further k-points of its own for the field's response): 4.3 min on 4 vCPUs (Intel Xeon 6975P-C).", "pydefect, finite-size charge corrections, 11 runs: 2 s each on 4 vCPUs, summing to 22 s.", "Its runs, timed or not, include those on the perfect crystal, and any on an element, but not those behind its hull of competing phases."]}}